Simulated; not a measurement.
{"material": "Ti(0001) on YF₃(010) (β-YF₃ structure)", "family": "metal films on oxides and halides", "design": {"metal": "Ti(0001)", "substrate": "YF3(010)"}, "interface": "Ti(0001) on YF₃(010) (β-YF₃ structure)", "metal_structure": "hcp", "model": "A clean film on a clean face, at 0 K. It is strained to a common cell with at least six of its atoms to a layer, and never to a smaller one or a multiple of that, even where the two lattices match, so it usually meets the face at many different sites. The work of adhesion is the work to part them, or twice the metal's surface energy if that is less. The contact angle follows from it by the Young–Dupré equation.", "method": "r²SCAN+rVV10 with PAW at 450 eV, in the DFT code. The learned potential PET-MAD searched for the face's reconstruction and the film's placing, and DFT relaxed the lowest that it found, with the ceramic's lower half held and the film's outer layers rigid. There is no dipole correction. Each material's crystal and surface energy, and an insulator's band edges, were calculated once beforehand, and aren't among this design's timed runs.", "check_against_measurements": {"summary": "The work of adhesion was compared with published wetting, mostly read at second hand (Harding 1970, Ogino 1973, Li 1992, Gladkikh 2015, and others). Nearly all is of liquid drops, whose works were divided by 0.78, the median ratio of the liquids' measured tensions to the calculated surface energies. On 46 pairs, changes were 0.73 J/m² off, against 0.84 for predicting none, but changes of substrate alone were no better than predicting none, and Fe, Co and Ni on silica came out about 1 J/m² too low. So the least change is supported only for a change of metal. A single contact angle, fitted to all pairs, does better, at 0.60. Pairs that reacted in the laboratory were left out, though some are allowed here, such as Ti on MgO. The angle was not scored, and the height and the barrier are unchecked. Three pairs that were found later, on Y₂O₃ and BaTiO₃, were missed by 0.4 to 0.6 J/m², and leave those figures nearly as they are. Only 16 of the listed crystals were compared, so the rest are unchecked, as are films of Sb, Bi and compounds.", "properties": {"work of adhesion": {"bar": "missed, with an error in a change of 0.73 J/m² where at most 0.45 was allowed, and 73% of signs right where 80% were needed", "least_change_taken_as_resolved": "0.8 J/m²"}}, "failed": {"a work of adhesion's change between two substrates": "an error in a change of 0.68 J/m², against a bar of 0.45 and 0.60 for predicting no change"}}, "work_of_adhesion_J_per_m2": 0.94, "work_to_part_J_per_m2": 0.94, "work_to_part_before_sides_relax_J_per_m2": 1.3, "work_to_part_by_PET_MAD_J_per_m2": 0.95, "given_back_as_sides_relax_J_per_m2": {"film": 0.11, "ceramic": 0.25}, "contact_angle_degrees": 127, "metal_surface_energy_J_per_m2": 2.4, "ceramic_surface_energy_mean_of_both_faces_J_per_m2": 0.81, "first_layer_above_highest_ceramic_atom_angstrom": 1.66, "first_layer_to_nearest_ceramic_atom": {"Ti–F": {"least_angstrom": 2.01, "mean_angstrom": 2.45, "film_atoms": 11, "film_atoms_near_the_least": 7, "near_means_within_angstrom": 0.35}, "Ti–Y": {"least_angstrom": 3.46, "mean_angstrom": 3.64, "film_atoms": 11, "film_atoms_near_the_least": 9, "near_means_within_angstrom": 0.35}}, "in_the_top_angstrom_of_a_cell_of_the_bare_face": "2 F", "area_angstrom2": 83.0, "film_principal_strains": [0.0245, -0.0081], "angle_as_laid_between_film_shortest_in_plane_bond_and_face_shortest_repeat_degrees": 22.7, "k_mesh": [3, 3, 1], "electron_barrier_with_HSE06_edges_eV": 3.05, "ceramic_HSE06_gap_on_its_mesh_eV": 10.32, "barrier_range_over_the_middle_atoms_eV": 0.4, "barrier_definition": "The bulk's HSE06 conduction edge, lined up on the electrostatic potential at the slab's middle atoms, less the slab's r²SCAN+rVV10 Fermi level. The range is the span of those atoms' line-ups. That span is between single sites of a thin, relaxed slab, and isn't the mean's error. In 173 test designs the innermost atoms alone moved the mean by at most about 0.25 eV.", "bulk_HSE06_and_r2SCAN_edges_seconds_on_16_CPUs": 31, "crystals": ["YF₃ is indexed in Pnma, with a = 6.364 Å, b = 6.838 Å, c = 4.347 Å, as DFT relaxed it. It started from the Crystallography Open Database's entry 4124705, which PET-MAD relaxed first."], "structure_relaxed_by_PET_MAD": {"cell_angstrom": [[4.347, 6.364, 0.0], [-8.694, 6.364, 0.0], [0.0, 0.0, 32.849]], "elements": ["F", "F", "F", "F", "F", "F", "Y", "Y", "Y", "Y", "Y", "Y", "F", "F", "F", "F", "F", "F", "F", "F", "F", "F", "F", "F", "F", "F", "F", "F", "F", "F", "Y", "Y", "Y", "Y", "Y", "Y", "F", "F", "F", "F", "F", "F", "F", "F", "F", "F", "F", "F", "F", "F", "F", "F", "F", "F", "Y", "Y", "Y", "Y", "Y", "Y", "F", "F", "F", "F", "F", "F", "F", "F", "F", "F", "F", "F", "F", "F", "F", "F", "F", "F", "Y", "Y", "Y", "Y", "Y", "Y", "F", "F", "F", "F", "F", "F", "F", "F", "F", "F", "F", "F", "Ti", "Ti", "Ti", "Ti", "Ti", "Ti", "Ti", "Ti", "Ti", "Ti", "Ti", "Ti", "Ti", "Ti", "Ti", "Ti", "Ti", "Ti", "Ti", "Ti", "Ti", "Ti", "Ti", "Ti", "Ti", "Ti", "Ti", "Ti", "Ti", "Ti", "Ti", "Ti", "Ti", "Ti", "Ti", "Ti", "Ti", "Ti", "Ti", "Ti", "Ti", "Ti", "Ti", "Ti"], "positions_angstrom": [[-0.607, 7.376, 5.5], [-4.954, 7.376, 5.5], [-0.607, 1.011, 5.5], [-1.57, 10.558, 5.5], [2.777, 4.194, 5.5], [-1.57, 4.194, 5.5], [-4.697, 5.563, 6.757], [-4.697, 11.927, 6.757], [-0.35, 5.563, 6.757], [-1.827, 8.745, 6.757], [-6.174, 8.745, 6.757], [-1.827, 2.38, 6.757], [-3.895, 9.683, 6.714], [0.452, 3.318, 6.714], [-3.895, 3.318, 6.714], [-2.629, 6.5, 6.714], [-6.976, 6.5, 6.714], [1.718, 6.5, 6.714], [-1.617, 10.6, 8.074], [2.73, 4.236, 8.074], [-1.617, 4.236, 8.074], [-0.559, 7.418, 8.074], [-4.906, 7.418, 8.074], [-0.559, 1.054, 8.074], [-2.703, 8.503, 8.891], [-7.05, 8.503, 8.891], [-2.703, 2.139, 8.891], [-3.82, 11.685, 8.892], [0.527, 5.321, 8.892], [-3.82, 5.321, 8.892], [-4.066, 7.196, 10.19], [0.281, 0.831, 10.19], [0.281, 7.196, 10.19], [-2.457, 10.378, 10.19], [1.89, 4.013, 10.19], [-2.456, 4.013, 10.19], [-0.378, 9.407, 10.198], [-4.725, 9.407, 10.198], [-0.378, 3.042, 10.198], [-6.144, 6.225, 10.198], [2.55, 6.225, 10.198], [-1.797, 6.225, 10.198], [-3.833, 11.672, 11.468], [0.514, 5.308, 11.468], [-3.833, 5.308, 11.468], [-2.687, 8.49, 11.468], [-7.034, 8.49, 11.468], [-2.687, 2.126, 11.468], [-0.493, 7.419, 12.399], [-4.851, 7.413, 12.407], [-0.5, 1.034, 12.394], [-1.672, 10.591, 12.41], [2.686, 4.223, 12.394], [-1.68, 4.226, 12.394], [-4.598, 5.515, 13.625], [-4.59, 11.859, 13.612], [-0.258, 5.495, 13.596], [-1.919, 8.689, 13.622], [-6.266, 8.686, 13.618], [-1.919, 2.314, 13.602], [-3.96, 9.658, 13.696], [0.367, 3.292, 13.656], [-3.982, 3.294, 13.693], [-2.544, 6.489, 13.645], [-6.881, 6.469, 13.705], [1.801, 6.47, 13.68], [-1.654, 10.582, 14.986], [2.709, 4.225, 14.948], [-1.64, 4.2, 14.959], [-0.56, 7.361, 14.954], [-4.87, 7.429, 15.002], [-0.499, 1.017, 14.946], [-2.661, 8.456, 15.968], [-7.069, 8.515, 15.809], [-2.679, 2.079, 15.803], [-3.845, 11.638, 15.919], [0.488, 5.278, 15.848], [-3.755, 5.36, 15.787], [-4.113, 7.197, 17.153], [0.264, 0.839, 17.041], [0.227, 7.174, 17.031], [-2.381, 10.395, 17.11], [1.936, 4.035, 17.065], [-2.454, 3.965, 17.055], [-0.389, 9.346, 17.035], [-4.693, 9.44, 17.181], [-0.404, 3.045, 17.195], [-6.196, 6.282, 17.131], [2.587, 6.235, 17.114], [-1.844, 6.261, 17.367], [-3.666, 11.687, 18.613], [0.572, 5.37, 18.396], [-4.034, 5.117, 18.137], [-2.778, 8.722, 18.68], [-7.032, 8.495, 18.284], [-2.771, 2.026, 18.316], [-1.672, 9.374, 20.42], [-2.231, 12.344, 20.328], [-5.184, 13.589, 20.732], [-7.677, 14.924, 20.283], [0.127, 14.146, 20.615], [-2.559, 15.246, 20.245], [-5.48, 16.465, 20.659], [0.347, 11.354, 20.124], [-0.425, 17.122, 20.311], [-3.002, 18.037, 20.314], [-5.887, 19.292, 20.397], [-0.135, 9.669, 22.662], [-0.664, 12.478, 22.657], [-3.291, 13.668, 22.601], [-6.17, 14.856, 22.794], [1.863, 14.283, 22.681], [-1.026, 15.485, 22.652], [-3.758, 16.538, 22.661], [-6.606, 17.823, 22.634], [-3.023, 10.762, 22.499], [-5.758, 11.916, 22.708], [-4.143, 19.467, 22.495], [-1.86, 9.502, 25.036], [-2.255, 12.395, 25.036], [-5.021, 13.552, 25.036], [-7.787, 14.71, 25.036], [0.116, 14.131, 25.036], [-2.65, 15.288, 25.036], [-5.416, 16.445, 25.036], [0.511, 11.238, 25.036], [-0.279, 17.024, 25.036], [-3.045, 18.181, 25.036], [-5.812, 19.338, 25.036], [-0.147, 9.695, 27.349], [-0.543, 12.588, 27.349], [-3.309, 13.745, 27.349], [-6.075, 14.902, 27.349], [1.828, 14.324, 27.349], [-0.938, 15.481, 27.349], [-3.704, 16.638, 27.349], [-6.47, 17.795, 27.349], [-2.914, 10.852, 27.349], [-5.68, 12.01, 27.349], [-4.099, 19.531, 27.349]]}, "structure_relaxed_by_DFT": {"cell_angstrom": [[4.347, 6.364, 0.0], [-8.694, 6.364, 0.0], [0.0, 0.0, 32.849]], "elements": ["F", "F", "F", "F", "F", "F", "Y", "Y", "Y", "Y", "Y", "Y", "F", "F", "F", "F", "F", "F", "F", "F", "F", "F", "F", "F", "F", "F", "F", "F", "F", "F", "Y", "Y", "Y", "Y", "Y", "Y", "F", "F", "F", "F", "F", "F", "F", "F", "F", "F", "F", "F", "F", "F", "F", "F", "F", "F", "Y", "Y", "Y", "Y", "Y", "Y", "F", "F", "F", "F", "F", "F", "F", "F", "F", "F", "F", "F", "F", "F", "F", "F", "F", "F", "Y", "Y", "Y", "Y", "Y", "Y", "F", "F", "F", "F", "F", "F", "F", "F", "F", "F", "F", "F", "Ti", "Ti", "Ti", "Ti", "Ti", "Ti", "Ti", "Ti", "Ti", "Ti", "Ti", "Ti", "Ti", "Ti", "Ti", "Ti", "Ti", "Ti", "Ti", "Ti", "Ti", "Ti", "Ti", "Ti", "Ti", "Ti", "Ti", "Ti", "Ti", "Ti", "Ti", "Ti", "Ti", "Ti", "Ti", "Ti", "Ti", "Ti", "Ti", "Ti", "Ti", "Ti", "Ti", "Ti"], "positions_angstrom": [[-0.607, 7.376, 5.5], [-4.954, 7.376, 5.5], [-0.607, 1.011, 5.5], [-1.57, 10.558, 5.5], [2.777, 4.194, 5.5], [-1.57, 4.194, 5.5], [-4.697, 5.563, 6.757], [-4.697, 11.927, 6.757], [-0.35, 5.563, 6.757], [-1.827, 8.745, 6.757], [-6.174, 8.745, 6.757], [-1.827, 2.38, 6.757], [-3.895, 9.683, 6.714], [0.452, 3.318, 6.714], [-3.895, 3.318, 6.714], [-2.629, 6.5, 6.714], [-6.976, 6.5, 6.714], [1.718, 6.5, 6.714], [-1.617, 10.6, 8.074], [2.73, 4.236, 8.074], [-1.617, 4.236, 8.074], [-0.559, 7.418, 8.074], [-4.906, 7.418, 8.074], [-0.559, 1.054, 8.074], [-2.703, 8.503, 8.891], [-7.05, 8.503, 8.891], [-2.703, 2.139, 8.891], [-3.82, 11.685, 8.892], [0.527, 5.321, 8.892], [-3.82, 5.321, 8.892], [-4.066, 7.196, 10.19], [0.281, 0.831, 10.19], [0.281, 7.196, 10.19], [-2.457, 10.378, 10.19], [1.89, 4.013, 10.19], [-2.456, 4.013, 10.19], [-0.378, 9.407, 10.198], [-4.725, 9.407, 10.198], [-0.378, 3.042, 10.198], [-6.144, 6.225, 10.198], [2.55, 6.225, 10.198], [-1.797, 6.225, 10.198], [-3.833, 11.672, 11.468], [0.514, 5.308, 11.468], [-3.833, 5.308, 11.468], [-2.687, 8.49, 11.468], [-7.034, 8.49, 11.468], [-2.687, 2.126, 11.468], [-0.508, 7.43, 12.339], [-4.861, 7.426, 12.34], [-0.512, 1.045, 12.339], [-1.665, 10.597, 12.347], [2.697, 4.238, 12.335], [-1.673, 4.238, 12.333], [-4.622, 5.546, 13.616], [-4.607, 11.89, 13.618], [-0.281, 5.522, 13.587], [-1.909, 8.714, 13.625], [-6.249, 8.716, 13.611], [-1.902, 2.34, 13.598], [-3.96, 9.684, 13.64], [0.368, 3.32, 13.586], [-3.981, 3.314, 13.632], [-2.552, 6.515, 13.58], [-6.892, 6.495, 13.629], [1.786, 6.499, 13.614], [-1.669, 10.609, 14.905], [2.692, 4.255, 14.875], [-1.648, 4.222, 14.888], [-0.56, 7.384, 14.888], [-4.867, 7.453, 14.913], [-0.516, 1.04, 14.888], [-2.666, 8.467, 15.893], [-7.087, 8.521, 15.711], [-2.683, 2.084, 15.728], [-3.852, 11.661, 15.836], [0.48, 5.291, 15.76], [-3.768, 5.367, 15.691], [-4.12, 7.207, 17.126], [0.254, 0.842, 17.03], [0.226, 7.171, 16.989], [-2.37, 10.399, 17.064], [1.922, 4.037, 17.012], [-2.477, 3.962, 17.004], [-0.39, 9.337, 16.893], [-4.709, 9.452, 17.046], [-0.412, 3.048, 17.063], [-6.197, 6.276, 16.993], [2.566, 6.233, 17.007], [-1.859, 6.259, 17.233], [-3.662, 11.63, 18.518], [0.528, 5.351, 18.326], [-4.074, 5.114, 18.021], [-2.895, 8.78, 18.662], [-6.97, 8.486, 18.147], [-2.766, 2.011, 18.26], [-1.712, 9.417, 20.373], [-2.276, 12.31, 20.262], [-5.104, 13.583, 20.61], [-7.736, 14.947, 20.249], [0.149, 14.088, 20.547], [-2.598, 15.175, 20.143], [-5.453, 16.489, 20.559], [0.286, 11.34, 20.031], [-0.448, 17.076, 20.216], [-2.984, 18.011, 20.24], [-5.972, 19.293, 20.309], [-0.116, 9.647, 22.574], [-0.652, 12.398, 22.543], [-3.236, 13.659, 22.516], [-6.2, 14.814, 22.633], [1.88, 14.295, 22.594], [-1.026, 15.479, 22.522], [-3.708, 16.49, 22.515], [-6.659, 17.806, 22.505], [-3.075, 10.753, 22.397], [-5.738, 11.902, 22.586], [-4.162, 19.409, 22.336], [-1.839, 9.523, 24.902], [-2.234, 12.416, 24.902], [-5.001, 13.573, 24.902], [-7.767, 14.73, 24.902], [0.136, 14.152, 24.902], [-2.63, 15.309, 24.902], [-5.396, 16.466, 24.902], [0.532, 11.259, 24.902], [-0.259, 17.044, 24.902], [-3.025, 18.202, 24.902], [-5.791, 19.359, 24.902], [-0.127, 9.716, 27.215], [-0.522, 12.609, 27.215], [-3.288, 13.766, 27.215], [-6.054, 14.923, 27.215], [1.849, 14.344, 27.215], [-0.917, 15.502, 27.215], [-3.683, 16.659, 27.215], [-6.45, 17.816, 27.215], [-2.893, 10.873, 27.215], [-5.659, 12.03, 27.215], [-4.079, 19.552, 27.215]]}, "notes_on_the_results": {"warnings": ["The ceramic's top, from which the height is taken, is at its highest F, and 0.37 Å above the bare face's. Of the atoms in its outer 1 Å, 2 of 6 F have risen by 0.23 to 0.37 Å and 2 of 6 F have sunk by 0.15 to 0.27 Å. The rest have kept their heights within 0.1 Å."]}, "run_times": ["search of a film's placings with PET-MAD (140 atoms): 91 s on 16 vCPUs (Intel Xeon).", "r²SCAN+rVV10 relaxation of a slab, 5 runs (44 to 140 atoms): 64 to 853 s each on 16 vCPUs (AMD EPYC, Intel Xeon).", "r²SCAN+rVV10 levels of a slab (140 atoms): 149 s on 16 vCPUs (Intel Xeon)."]}